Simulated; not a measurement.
{"material": "amorphous Sb₅₅Ge₈S₃₇", "nominal_atomic_percent": {"Ge": 8.0, "S": 37.0, "Sb": 55.0}, "how_its_cells_were_made": "A learned potential (a NEP) cooled 6 melts of about 100 atoms (starting temperature 1200 K) at 0.7 K/ps, under 0.3 GPa, and another, PET-MAD, annealed them. VASP, in r²SCAN+rVV10 without spin, then relaxed each glass's atoms and volume at 0 K. The melts were cooled under a load, which was chosen to bring six trial glasses near their measured densities. So fast a quench leaves more disorder than a real glass has, and the composition may really crystallise or unmix.", "cells": 6, "density": {"method": "The volume that VASP's r²SCAN+rVV10 gave after the learned potential's quench.", "known_error": "It was about 4% under the measured density in 32 chalcogenide glasses and films.", "g_per_cm3": 4.84}, "thermal_conductivity": {"method": "Calculated by the harmonic theory of Allen and Feldman, in r²SCAN+rVV10 without spin, by our plane-wave PAW DFT code. That relaxed each cell's atoms again at its volume, to 0.003 eV/Å, and found its force constants by perturbation theory, at 300 eV and Γ. They were interpolated to 4×4×4 wavevectors, with the long-ranged forces of the Born charges. Those forces are left out in cells 1, 3, 4, 5 and 6, and the levels there are smeared by 0.05 eV. A mode's diffusivity sums its couplings to the others by the heat flux, and we gave that sum's delta function a Gaussian's standard deviation of 0.42 to 0.45 meV, which is four spacings of the lower half of the modes. The modes have Bose–Einstein statistics, and the structure is frozen at every temperature. Anharmonicity, the long free paths of sound waves, any electrons' heat and a film's interfaces are left out.", "known_error": "It usually reads low, and it failed its check on changes. For about 35 chalcogenide glasses and films at room temperature, it gave a median of about 0.75 of the measured value, and 0.6 to 1.15 for eight in ten. Most bulk selenides read about 0.7, as did Ge₂Sb₂Te₅, the best-measured film, while one laboratory's films and two Te-rich glasses mostly read high. It followed the changes among bulk Ge–Ga–Se glasses, but among like tellurides it did worse than assuming none. Other temperatures are unchecked, and many such glasses soften or crystallise below 600 K.", "numerical_tests": "In tests on about ten chalcogenide cells, another k-point moved the value at 300 K by up to 4%, and the recommended 500 eV by about 1% at most. Leaving out the Born charges' forces lowered it by 2 to 6%. VASP's force constants, with our own sum, gave 7% more in one cell. Twice the atoms moved GeSe₂'s by −1 ± 3%.", "cautions": ["Some of these results are doubtful; see the notes after them."], "at_300_k_w_per_m_k": 0.16, "its_standard_error_over_the_cells": 0.003, "by_cell_at_300_k_w_per_m_k": {"1": 0.156, "2": 0.151, "3": 0.165, "4": 0.171, "5": 0.159, "6": 0.159}, "thermal_diffusivity_at_300_k_mm2_per_s": 0.119, "by_temperature_w_per_m_k": {"100 K": 0.143, "150 K": 0.153, "200 K": 0.157, "250 K": 0.159, "300 K": 0.16, "400 K": 0.161, "500 K": 0.162, "600 K": 0.162}, "notes_on_the_results": {"cautions": ["In cell 1, some interpolated modes away from Γ are imaginary, and are left out.", "Cell 5: Its response to a field was very uneven, or off by over 10% by the program's estimate, so it was run again without the field."]}}, "minimum_thermal_conductivity": {"method": "Cahill and Pohl's formula, for comparison, with the speeds of sound from Voigt's averages of VASP's r²SCAN+rVV10 elastic constants. For those a learned potential proposed how the ions follow a strain.", "known_error": "It reads high. For about 35 chalcogenides, the value at 300 K was a median 1.3 times the measured one, and 1.1 to 2.1 for eight in ten. Such cells' Young's moduli average about 14% under the measured ones, so the speeds are probably a little low.", "longitudinal_and_transverse_speeds_km_per_s": [2.64, 1.46], "at_300_k_w_per_m_k": 0.32, "at_high_temperature_w_per_m_k": 0.33}, "thermodynamics": {"method": "Our harmonic sums over the same r²SCAN+rVV10 modes of our DFT code, at constant volume.", "known_error": "They weren't checked against measurements. They leave out anharmonicity, expansion, the glass transition and the configurational entropy.", "heat_capacity_j_per_g_k": {"100 K": 0.202, "150 K": 0.24, "200 K": 0.26, "250 K": 0.271, "300 K": 0.278, "400 K": 0.285, "500 K": 0.288, "600 K": 0.29}, "vibrational_entropy_at_300_k_j_per_k_and_mole_of_atoms": 40.3, "zero_point_energy_mev_per_atom": 28.0}, "vibrations": {"method": "Our sums over the same harmonic r²SCAN+rVV10 modes and Allen–Feldman diffusivities of our DFT code, with the cells pooled. A participation ratio is 1 where all atoms share a mode's energy equally.", "known_error": "They weren't checked against measurements. In four cells of various glasses, VASP's wavenumbers agreed within about 5 cm⁻¹ (root mean square). So small a cell describes the lowest band poorly, and overstates a localised mode's participation ratio.", "columns": ["per cent of the modes", "their mean diffusivity in mm²/s", "per cent of the conductivity at 300 K", "their mean participation ratio at Γ", "per cent of the infrared intensity at Γ, by the Born charges of cell 2"], "by_wavenumber_per_cm": {"0 to 50": [15.2, 0.325, 43.9, 0.41, 1.6], "50 to 100": [23.8, 0.165, 34.7, 0.4, 5.3], "100 to 150": [19.7, 0.066, 11.3, 0.26, 13.6], "150 to 200": [15.6, 0.038, 5.0, 0.18, 11.4], "200 to 250": [4.6, 0.04, 1.5, 0.05, 9.9], "250 to 300": [8.4, 0.028, 1.8, 0.08, 27.1], "300 to 350": [8.4, 0.025, 1.6, 0.08, 18.3], "350 to 400": [3.5, 0.009, 0.2, 0.05, 8.2], "400 to 450": [0.8, 0.003, 0.0, 0.03, 4.6]}}, "run_times": ["r²SCAN+rVV10 relaxation, perturbation theory and Allen–Feldman sums in our DFT code, 5 runs (98 to 102 atoms): 679 to 827 s each on 16 vCPUs (AMD EPYC).", "r²SCAN+rVV10 relaxation, perturbation theory with a field and Allen–Feldman sums in our DFT code, 2 runs (98 to 102 atoms): 814 to 837 s each on 16 vCPUs (AMD EPYC)."]}